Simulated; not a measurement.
{"formula": "CuAlCl4", "space_group": "P-42c", "property": "infrared spectrum", "method": {"name": "r²SCAN, from the harmonic vibrations at Γ and the Born charges", "program": "dft", "known_error": "In our tests of r²SCAN on 200 measured infrared and Raman lines of 41 crystals, half of the frequencies were within 1.6% and nine in ten within 7%, soft ones worst, but no intensity was compared with a measurement."}, "notes": ["By symmetry, the optical modes are 3A1 + 4B1, seen in Raman spectra alone; 4B2 + 9E, seen in both Raman and infrared spectra; and 4A2, seen in neither.", "Only a few kinds of bond are examined in naming a mode's motion, so it may also stretch others.", "The lines are at their harmonic, transverse frequencies. Stability away from Γ wasn't calculated. Intensities are areas, averaged over directions and for a mole of the formula as it's written. A relative one has the largest as 100, and is null where symmetry forbids the line. Brackets give the direction of the field that is absorbed. Only the main shares of the kinetic energy are given.", "The remaining notes are on the crystal's structure and ground state.", "r²SCAN puts Cu's and Ag's filled d levels too high, so such a compound's gap is typically 1 to 2 eV too narrow, and can close."], "structure": {"cell": {"a": 5.432, "c": 10.016}, "sites": [["Cu", "2e", 0, 0, 0], ["Al", "2b", 0.5, 0, 0.25], ["Cl", "8n", 0.2329, 0.2711, 0.6278]], "relaxed_in": "r²SCAN", "starting_structure": "a calculated one from the Materials Project"}, "values": {"infrared_active_lines": 13, "strongest_line_cm-1": 473, "its_intensity_km_per_mol": 508, "total_intensity_km_per_mol": 1084, "highest_polar_longitudinal_frequency_cm-1": 511, "lines": [{"frequency_cm-1": 52, "symmetry": "E (⊥ c)", "relative_intensity": 0, "raman_active": true, "kinetic_energy": "Cu 64%, Cl 33%"}, {"frequency_cm-1": 60, "symmetry": "B2 (∥ c)", "relative_intensity": 3, "raman_active": true, "kinetic_energy": "Cu 50%, Cl 49%"}, {"frequency_cm-1": 61, "symmetry": "E (⊥ c)", "relative_intensity": 1, "raman_active": true, "kinetic_energy": "Cl 75%, Cu 20%"}, {"frequency_cm-1": 66, "symmetry": "E (⊥ c)", "relative_intensity": 0, "raman_active": true, "kinetic_energy": "Cl 99%"}, {"frequency_cm-1": 74, "symmetry": "B1", "relative_intensity": null, "raman_active": true, "kinetic_energy": "Cu 85%, Cl 15%"}, {"frequency_cm-1": 82, "symmetry": "A2", "relative_intensity": null, "raman_active": false, "kinetic_energy": "Cl 89%"}, {"frequency_cm-1": 89, "symmetry": "E (⊥ c)", "relative_intensity": 0, "raman_active": true, "kinetic_energy": "Cu 44%, Cl 36%, Al 20%"}, {"frequency_cm-1": 128, "symmetry": "B1", "relative_intensity": null, "raman_active": true, "kinetic_energy": "Cl 98%"}, {"frequency_cm-1": 131, "symmetry": "A1", "relative_intensity": null, "raman_active": true, "kinetic_energy": "Cl 100%"}, {"frequency_cm-1": 162, "symmetry": "A2", "relative_intensity": null, "raman_active": false, "kinetic_energy": "Cl 79%, Al 21%"}, {"frequency_cm-1": 165, "symmetry": "E (⊥ c)", "relative_intensity": 4, "raman_active": true, "kinetic_energy": "Cl 75%, Al 23%"}, {"frequency_cm-1": 169, "symmetry": "B2 (∥ c)", "relative_intensity": 3, "raman_active": true, "kinetic_energy": "Cl 76%, Al 22%"}, {"frequency_cm-1": 185, "symmetry": "B2 (∥ c)", "relative_intensity": 6, "raman_active": true, "kinetic_energy": "Cl 80%, Cu 20%"}, {"frequency_cm-1": 187, "symmetry": "E (⊥ c)", "relative_intensity": 7, "raman_active": true, "kinetic_energy": "Cl 71%, Cu 28%"}, {"frequency_cm-1": 200, "symmetry": "A2", "relative_intensity": null, "raman_active": false, "kinetic_energy": "Cl 98%"}, {"frequency_cm-1": 215, "symmetry": "B1", "relative_intensity": null, "raman_active": true, "kinetic_energy": "Cl 87%"}, {"frequency_cm-1": 219, "symmetry": "A1", "relative_intensity": null, "raman_active": true, "kinetic_energy": "Cl 100%"}, {"frequency_cm-1": 228, "symmetry": "E (⊥ c)", "relative_intensity": 7, "raman_active": true, "kinetic_energy": "Cl 80%"}, {"frequency_cm-1": 339, "symmetry": "B1", "relative_intensity": null, "raman_active": true, "kinetic_energy": "Cl 100%"}, {"frequency_cm-1": 345, "symmetry": "A1", "relative_intensity": null, "raman_active": true, "kinetic_energy": "Cl 100%"}, {"frequency_cm-1": 466, "symmetry": "B2 (∥ c)", "relative_intensity": 74, "raman_active": true, "kinetic_energy": "Al 65%, Cl 35%", "motion": "stretches Al–Cl"}, {"frequency_cm-1": 473, "symmetry": "E (⊥ c)", "relative_intensity": 100, "raman_active": true, "kinetic_energy": "Al 64%, Cl 36%", "motion": "stretches Al–Cl"}, {"frequency_cm-1": 483, "symmetry": "E (⊥ c)", "relative_intensity": 9, "raman_active": true, "kinetic_energy": "Al 66%, Cl 34%", "motion": "stretches Al–Cl"}, {"frequency_cm-1": 511, "symmetry": "A2", "relative_intensity": null, "raman_active": false, "kinetic_energy": "Al 66%, Cl 34%", "motion": "stretches Al–Cl"}]}, "ground_state": {"method": "r²SCAN", "program": "dft", "energy_above_hull_meV_per_atom": 0, "magnetic_order": "none"}, "notes_on_the_results": {"notes": ["The Born charges, as means over directions and each element's atoms, are 0.90 for Cu, 2.56 for Al and −0.86 for Cl. A line's dipole needn't follow from the mean Born charges, since their principal values run from 1.94 to 2.91 for Al and from −1.51 to −0.51 for Cl."]}, "run_times": {"this_property": ["r²SCAN DFPT Γ-point phonons, permittivity and Born charges with their ground state (12 atoms, 36 k-points, further k-points of its own for the field's response): 62 s on 4 vCPUs (Intel Xeon 6975P-C)."]}}